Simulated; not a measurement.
{"formula": "Fe6ZnGe", "space_group": "P-6m2", "property": "electric field gradients and quadrupole couplings", "method": {"name": "r²SCAN", "program": "dft", "known_error": "In our tests on 74 crystals, none a known magnet or with a U, 83 quadrupole couplings lay typically 10% from the measured ones, but small ones can be far off, and in four salts with nearly degenerate d orbitals Fe's Mössbauer splittings were mostly 1.6 to 3 times too large."}, "notes": ["The gradients are for atoms at rest. Vzz is the tensor's principal value of largest size. A coupling is the size of eQVzz/h, for the isotope's tabulated quadrupole moment Q (Stone, IAEA, INDC(NDS)-0833, 2021). A site's number counts its element's sites in the structure's order.", "The gradients are those of the magnetic state, whose order, uneven filling of the orbitals or slight distortion can give a site a gradient or an asymmetry that the structure's symmetry forbids. Where it makes a site's atoms differ, the largest is given. An NQR line leaves out the hyperfine field of that order, which would split it.", "The remaining notes are on the crystal's structure and ground state.", "r²SCAN puts the magnetic metals Cr, Fe and Co too low in energy beside many of their compounds, so one that has been made can seem unstable, most of all where that element is among its competing phases.", "r²SCAN can give a metal moments that are too large, or that the real one lacks, and can choose the wrong order."], "caution": "Some of these results are doubtful; see the notes after them.", "values": {"sites": {"Fe1": {"Vzz_1e21_V_per_m2": 1.79, "asymmetry": 0.03}, "Fe2": {"Vzz_1e21_V_per_m2": 3.79, "asymmetry": 0.28}, "Zn": {"Vzz_1e21_V_per_m2": 0.6, "asymmetry": 0.0, "Vzz_axis": "along c", "isotope": "67Zn", "quadrupole_coupling_size_MHz": 1.76, "highest_NQR_line_MHz": 0.529}, "Ge": {"Vzz_1e21_V_per_m2": null}}}, "structure": {"cell": {"a": 5.168, "c": 4.216}, "sites": [["Fe", "3j", 0.5067, 0.4933, 0], ["Fe", "3k", 0.8268, 0.1732, 0.5], ["Zn", "1a", 0, 0, 0], ["Ge", "1d", "1/3", "2/3", 0.5]], "relaxed_in": "r²SCAN", "starting_structure": "a calculated one from the Alexandria database"}, "ground_state": {"method": "r²SCAN", "program": "dft", "energy_above_hull_meV_per_atom": 45, "magnetic_order": "ferromagnetic"}, "notes_on_the_results": {"notes": ["In 10²¹ V/m², Vzz comes out as −0.25 (asymmetry 0.00) at Ge. That isn't given as a value, since it changes much with the k-points.", "At Fe1 and Fe2, a coarser mesh of k-points may change the gradient by up to a quarter, or by 0.04 × 10²¹ V/m² where it is small."]}, "run_times": {"this_property": ["r²SCAN single point with electric field gradients, 2 runs (8 atoms, spin-polarised): 55 s (2,160 k-points) and 90 s (4,864 k-points) on 16 vCPUs (AMD EPYC)."]}}